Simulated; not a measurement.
{"material": "amorphous Ge₃₆Sb₅Te₄₀.₇Se₁₈.₃", "family": "chalcogenide glasses", "design": {"Ge": 36, "As": 0, "Sb": 5, "Si": 0, "Ga": 0, "chalcogens": {"Te": 69, "Se": 31}}, "nominal_atomic_percent": {"Ge": 36, "Sb": 5, "Te": 40.71, "Se": 18.29}, "method": "A learned potential (a NEP fitted to r²SCAN-D3) cooled 16 melts of about 400 atoms from 1400 K at 0.5 K/ps in LAMMPS. The melts were cooled under 0.1 GPa, which was then released. The densities and neighbours are the potential's, at 300 K, over the 16 that stayed amorphous. The mean coordination counts an atom's neighbours, which lie within 1.18 times the sum of the covalent radii. The neighbours are counted in the same way. The rest are means over small cells, which the potential quenched faster. r²SCAN-D3 in the DFT code relaxed the atoms without spin, in a cell whose volume the potential had set, and HSE06 was run on the result. A gap lies between a cell's highest filled and lowest empty levels at Γ. The gap without tail states leaves about four orbitals per hundred atoms out of each band. The formation energy is from the elements' crystals, with no correction. The quench is many orders of magnitude faster than any real melt's, and the glass has no hydrogen or pores, so a deposited film may be denser or lighter. This composition may crystallise or unmix when it is really melted. In tests r²SCAN-D3 lowered the potential's resting cells by 20 to 75 meV/atom, so the potential's structures are approximate.", "check_against_measurements": {"summary": "This method's density was compared with 44 bulk chalcogenide glasses. It was 5% low on average and 12% low at worst, and a change between any two was off by 4.4% (root mean square). Between like glasses of one series it did no better than keeping the volume of an atom constant. The error follows the composition, for a reason that is unchecked. Ge–As–Se glasses with at most 25% Ge and at least 60% Se were 6 to 10% too light and GeS₂ 12%, while selenides with 33 to 40% Ge were within 2%, glasses with Ga within about 3%, and tellurides 0 to 5% too light. The number density is the same quantity over the known mean mass, so it has the same errors. No deposited film was compared, and nor was any gap, formation energy or coordination number.", "properties": {"density": {"bar": "met", "least_change_taken_as_resolved": "13%"}, "number density": {"bar": "met", "least_change_taken_as_resolved": "13%"}}}, "density_g_per_cm3": {"mean": 5.152, "standard_error": 0.012}, "atoms_per_nm3": {"mean": 31.46, "standard_error": 0.072}, "mean_coordination": {"mean": 2.879, "standard_error": 0.008}, "formation_energy_ev_per_atom": {"mean": -0.026, "standard_error": 0.001}, "r2scan_gap_ev": {"mean": 0.529, "standard_error": 0.029}, "r2scan_gap_without_tail_states_ev": {"mean": 1.089, "standard_error": 0.026}, "hse06_gap_ev": {"mean": 0.815, "standard_error": 0.046}, "hse06_gap_without_tail_states_ev": {"mean": 1.434, "standard_error": 0.032}, "each_glass_density_g_per_cm3": [5.174, 5.197, 5.017, 5.225, 5.157, 5.126, 5.143, 5.156, 5.179, 5.141, 5.158, 5.168, 5.184, 5.092, 5.171, 5.15], "neighbours": {"Ge": {"Ge": {"number": 0.414, "distance_angstrom": 2.564}, "Sb": {"number": 0.025, "distance_angstrom": 2.786}, "Se": {"number": 1.018, "distance_angstrom": 2.461}, "Te": {"number": 2.219, "distance_angstrom": 2.721}}, "Sb": {"Ge": {"number": 0.181, "distance_angstrom": 2.786}, "Sb": {"number": 0.019, "distance_angstrom": 2.955}, "Se": {"number": 0.675, "distance_angstrom": 2.714}, "Te": {"number": 2.594, "distance_angstrom": 2.951}}, "Se": {"Ge": {"number": 2.003, "distance_angstrom": 2.461}, "Sb": {"number": 0.185, "distance_angstrom": 2.714}, "Te": {"number": 0.005, "distance_angstrom": 2.619}}, "Te": {"Ge": {"number": 1.962, "distance_angstrom": 2.721}, "Sb": {"number": 0.319, "distance_angstrom": 2.951}, "Se": {"number": 0.002, "distance_angstrom": 2.619}, "Te": {"number": 0.127, "distance_angstrom": 2.89}}}, "small_cells": {"asked": 6, "relaxed": 6, "with_hse06": 6, "whose_relaxation_ended_early": 0, "with_crystalline_order": 0}, "run_times": ["a learned potential's quench at 0.5 K/ps in LAMMPS, 4 melts to a run, 4 runs (399 to 400 atoms): 4,490 to 5,214 s each on 4 vCPUs (AMD EPYC, Intel Xeon).", "a learned potential's quench of 6 small cells in LAMMPS (81 atoms): 198 s on 4 vCPUs (AMD EPYC).", "r²SCAN-D3 relaxation, 6 runs (79 to 81 atoms): 175 to 427 s each on 16 vCPUs (Intel Xeon).", "r²SCAN-D3 single point, 6 runs (79 to 81 atoms): 13 to 20 s each on 16 vCPUs (Intel Xeon).", "HSE06 single point, 6 runs (79 to 81 atoms): 39 to 79 s each on 16 vCPUs (Intel Xeon)."]}